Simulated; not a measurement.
{"formula": "Cs3Tb2DyS6", "space_group": "C2/m", "property": "self-trapping of a carrier as a small polaron", "of": {"carrier": "electron"}, "method": {"name": "r²SCAN+rVV10 supercell at one k-point, searched from several distortions in PBEsol, with the carrier's self-interaction avoided by taking its energy from an orbital of the distorted, neutral cell and its forces from a run with a twentieth of it", "program": "VASP 6.6.1, with our DFT code for the permittivities", "known_error": "In 34 cases in oxides and halides, of which only three were free holes, it agreed with measurement on whether a carrier traps itself."}, "notes": ["Only a few of the crystal's bonds and sites were distorted, so a trap elsewhere isn't ruled out.", "The remaining notes are on the crystal's structure and ground state.", "Tb and Dy are calculated as trivalent, with their 4f electrons held in the core, so those moments and levels are left out. Their PAW files are pslibrary's, regenerated with an added f projector that was set by agreement with VASP.", "The gap in r²SCAN+rVV10 is usually too narrow, but the 4f levels that are left out, above all Pr's and Tb's, can really lie inside a wide gap, and make the real one narrower still."], "structure": {"cell": {"a": 7.043, "b": 12.2, "c": 8.36, "beta": 106.31}, "sites": [["Cs", "2a", 0, 0, 0], ["Cs", "4g", 0, 0.3331, 0], ["Tb", "4h", 0, 0.1666, 0.5], ["Dy", "2d", 0, 0.5, 0.5], ["S", "4i", 0.2291, 0, 0.6835], ["S", "8j", 0.2271, 0.334, 0.6833]], "relaxed_in": "r²SCAN+rVV10", "starting_structure": "a calculated one from the Alexandria database"}, "values": {"trapping_energy_eV": 0.0}, "ground_state": {"method": "r²SCAN+rVV10", "program": "our DFT code", "energy_above_hull_meV_per_atom": 3, "magnetic_order_without_4f_moments": "none"}, "notes_on_the_results": {"notes": ["The supercell has 48 atoms, and its images lie 11.7 Å apart. In that cell, at one mean-value k-point, away from Γ, VASP relaxed five starting distortions with PBEsol, in which none bound the electron, and then the likeliest of them with r²SCAN+rVV10. In r²SCAN+rVV10, at that k-point, the undistorted cell's lowest empty orbital is 54% on Tb, 26% on Dy, 13% on Cs and 7% on S, counting only what lies within spheres about the atoms, which would miss much of it if it is s-like.", "No self-trapped electron was found. From the likeliest starting structure it spread too far to count as localised in both functionals, even when the forces that it exerts on the atoms were artificially increased. So the trapping energy is given as 0. A large polaron, wider than the cell, isn't ruled out.", "A starting distortion around a single atom was calculated for Tb, Dy and Cs, and for no other element. The 4f shell of Dy and Tb is frozen, so the electron can't go into it here. If it does in the real crystal, it is trapped more deeply."]}, "run_times": {"this_property": ["Our DFT code, r²SCAN single point, 2 runs (12 atoms): 14 s (30 k-points) and 31 s (108 k-points) on 4 vCPUs (Intel Xeon).", "Our DFT code, r²SCAN single point with band energies, 2 runs (12 atoms, 30 k-points): 10 s (bands at 51 k-points) and 17 s (bands at 77 k-points) on 16 vCPUs (Intel Xeon).", "Our DFT code, r²SCAN single point with band energies (12 atoms, 30 k-points, bands at 36 k-points): 28 s on 4 vCPUs (Intel Xeon).", "Our DFT code, r²SCAN DFPT Γ-point phonons, permittivity and Born charges with their ground state (12 atoms, 48 k-points, 4×4×4 k-mesh for the field's response in a reduced basis, 288-point k-mesh for the sum of the electric susceptibility): 9.8 min on 16 vCPUs (Intel Xeon)."]}}